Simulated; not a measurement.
{"fragment": "BHOC(CH3)(CHC(CH3)(O))", "formula": "BC5H8O2", "face": "Mo(321)", "about": "Part of a network of reactions for the thermal atomic layer deposition of Mo on itself. The slab was cut from the crystal at rev-vdW-DF2's lattice (a = 3.149 Å), and is 8.2 Å thick, with its lowest 45% of atoms held. It has narrow (110) terraces, between close-packed steps. In rev-vdW-DF2's tests of this slab with Cl, CO and an adatom, a finer k-mesh than the energies' moved an energy of adsorption by up to 0.02 eV (0.9%), a wider cell (where the site was the same) by 0.010 eV (0.5%), and more held layers by 0.007 eV (0.4%), where the percentages are of those energies' mean size.", "method": "Plane-wave PAW DFT. rev-vdW-DF2 made the structures and vibrations, from starts that learned potentials proposed, and r²SCAN+rVV10, optB88-vdW and RPBE are single points on those structures. optB88-vdW is close kin to rev-vdW-DF2, so their agreement shows little, and RPBE has no dispersion, so it binds large fragments too weakly. A star marks what is adsorbed. Each fragment is alone in its cell on a clean face, where a film that grows is crowded and rough. Energies are electronic, with no zero-point energy unless they say so. The slab is Mo66, with its lowest 30 atoms held, in a cell of 1.11 nm² by 25 Å, with a dipole correction. Its k-mesh is 2×2 shifted for structures and 3×3 for energies, which are extrapolated from a Gaussian smearing of 0.2 eV. Each energy had a search for lower electronic states. rev-vdW-DF2's also tested for a magnet, and the other methods have spin only where it found one. Free molecules and solids were relaxed in rev-vdW-DF2 too, in cells and meshes of their own, and each method has one cutoff for them and the slab. Atoms count as bonded within 1.22 times the sum of their covalent radii plus 0.1 Å, and hollows of different stacking aren't told apart. Wavenumbers are with the slab held still, so by the reduced mass the stretch of a bond to one of its atoms is too low, by up to about half where that atom is much the lighter.", "search": "The learned potential PET-MAD relaxed 112 starts, which were made by docking it at random sites. It then tried 96 changes to the lowest. Another learned potential relaxed 144 more starts. DFT relaxed 5 of the proposed structures.", "known_errors": ["Against 9 binding energies of H, O and small molecules on Ru, Rh and Ir, derived from measurements, the mean absolute error was 0.33 eV (29% of the mean size) in rev-vdW-DF2, 0.49 (43%) in r²SCAN+rVV10, 0.33 (29%) in optB88-vdW and 0.29 (25%) in RPBE. In rev-vdW-DF2, all of them were too strong. RPBE's error is mostly that of NH₃ and two alkanes, which it binds too weakly or not at all. In rev-vdW-DF2, 7 differences between them of over 0.2 eV (0.61 on average) were 25% off, and 100% had the right sign. So rev-vdW-DF2 missed our pass mark (0.2 eV and 25%, with differences under 50% off and 85% right in sign). Trends between faces are barely tested. No measured case had a halogen, a precursor or a large ligand, or was on Mo or a compound.", "A random 75 early fragments were searched again, about three times as hard and from another seed. In rev-vdW-DF2 that found a state over 0.1 eV lower (3% of a mean formation energy) in 6 of them, by at most 0.8 eV. The larger ones among them had had about 50 to 65 starts on PET-MAD, where later ones have 112."], "first_starts_that_became_something_else_on_PET-MAD": {"cyclo[BHC(CH3)(CHC(CH3)(O))O]*": 10, "BOC(CH3)(CHC(CH3)(O))* + H*": 5, "cyclo[BHOC(CH3)CHC(CH3)O]*": 3, "CH3CCHC(CH3)O* + BHO*": 3, "others": 1}, "formation_energy_eV": {"reaction": "BH3(g) + 2 H2O(g) + 5 CH4(g) → BHOC(CH3)(CHC(CH3)(O))* + 9.5 H2(g)", "rev-vdW-DF2": 0.17, "r²SCAN+rVV10": 0.44, "optB88-vdW": 0.26, "RPBE": 2.82, "range": "2.65 eV, 287% of their mean size (0.27 eV without RPBE)", "signs": "agree"}, "in_rev-vdW-DF2": {"bonded": "B to 4 Mo; H to 1 Mo; O to 1 Mo (×2); C to 2 Mo (×2); C to 1 Mo", "bonds_to_the_slab_Å": {"B1–Mo(s)": [2.27, 2.32, 2.59, 2.62], "H2–Mo(s)": [1.84], "O3–Mo(s)": [2.3], "C4–Mo(s)": [2.37, 2.42], "C9–Mo(s)": [2.22], "C11–Mo(s)": [2.4, 2.52], "O16–Mo(s)": [1.97]}, "own_bonds_Å": {"B1–H2": 1.34, "B1–O3": 1.46, "O3–C4": 1.44, "C4–C5": 1.52, "C4–C9": 1.46, "C9–C11": 1.43, "C11–C12": 1.51, "C11–O16": 1.38}, "bader_charge_e": -1.64, "bader_charges_e": {"B1": 0.57, "O3": -1.26, "C4": 0.17, "C5": 0.03, "C9": -0.17, "C11": 0.38, "C12": 0.03, "O16": -1.04}, "work_function_eV": {"clean": 4.45, "with_it": 4.13}, "d_band_centre_of_the_bonded_atoms_when_clean_eV": -0.19, "largest_move_of_a_slab_atom_Å": 0.19, "wavenumbers_cm-1": "76 112 132 157 162 177 205 263 272 297 317 334 371 399 405 458 502 515 545 563 700 784 793 888 943 972 988 1015 1043 1142 1222 1252 1345 1357 1366 1403 1423 1429 1435 1557 1622 2877 2915 2942 2998 3022 3026 3082", "poses_and_their_eV_above_it_on_the_structures_mesh": [["B to 4 Mo; H to 1 Mo; O to 1 Mo (×2); C to 2 Mo (×2); C to 1 Mo", 0.0], ["B to 4 Mo; H to 1 Mo; O to 1 Mo; C to 2 Mo; C to 1 Mo (×2); O to 2 Mo", 0.14], ["B to 3 Mo; H to 1 Mo (×2); C to 2 Mo; C to 1 Mo (×3); O to 2 Mo", 0.2], ["B to 4 Mo; H to 1 Mo; O to 1 Mo; C to 1 Mo (×3); O to 2 Mo", 0.22], ["B to 3 Mo; H to 1 Mo; C to 1 Mo (×2); C to 2 Mo; O to 2 Mo", 0.62]], "structure_Å": "B1 0.00 0.00 0.48; H2 1.15 0.46 1.00; O3 -0.48 -0.73 1.65; C4 -1.88 -0.91 1.98; C5 -1.94 -2.01 3.02; H6 -2.97 -2.26 3.29; H7 -1.45 -2.94 2.66; H8 -1.40 -1.69 3.93; C9 -2.66 0.31 2.07; H10 -2.14 1.27 1.90; C11 -4.09 0.38 2.18; C12 -4.95 -0.62 2.92; H13 -4.77 -1.65 2.61; H14 -6.01 -0.39 2.72; H15 -4.78 -0.54 4.01; O16 -4.65 1.63 2.05; Mo(s) 0.79 -1.56 -1.46; Mo(s) -1.25 0.32 -1.45; Mo(s) 1.75 0.85 -0.70; Mo(s) -1.18 -2.27 0.10; Mo(s) -3.28 -0.52 0.11; Mo(s) -5.18 1.44 0.17"}, "run_times": ["a search for a fragment's poses with the learned potential PET-MAD (82 atoms): 575 s on 16 vCPUs (Intel Xeon).", "relaxations with a learned potential, and not DFT (82 atoms): 22 s on one shared H100.", "rev-vdW-DF2 relaxation of a slab, 6 runs (66 to 82 atoms): 29 to 444 s each on 16 vCPUs (AMD EPYC, Intel Xeon).", "rev-vdW-DF2 single point on a slab, with a search for lower electronic states, 3 runs (66 to 82 atoms): 16 to 320 s each on 16 vCPUs (AMD EPYC).", "r²SCAN+rVV10 single point on a slab, with a search for lower electronic states, 2 runs (66 to 82 atoms): 117 to 361 s each on 16 vCPUs (AMD EPYC, Intel Xeon).", "optB88-vdW single point on a slab, with a search for lower electronic states, 2 runs (66 to 82 atoms): 36 to 68 s each on 16 vCPUs (AMD EPYC).", "RPBE single point on a slab, with a search for lower electronic states, 2 runs (66 to 82 atoms): 34 to 49 s each on 16 vCPUs (AMD EPYC).", "rev-vdW-DF2 force constants of an adsorbate by finite differences in the DFT code, 3 runs (82 atoms): 638 to 1,858 s each on 16 vCPUs (AMD EPYC, Intel Xeon)."]}